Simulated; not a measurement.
{"formula": "Bi2VSe4", "space_group": "C2/m", "property": "relaxed structure and formation energy", "method": {"name": "r²SCAN+rVV10", "program": "dft"}, "notes": ["A learned potential took the relaxation's first steps, and DFT finished it. No distortion of lower symmetry was looked for, except any that an order of spins or orbitals brings, so the crystal may be unstable against one.", "The values with spin–orbit coupling rest on a further run, with no atom moved and the spins started along c. All the others leave it out. In our tests on four compounds of Pb, formation energies lay 0.12 eV per atom below measured enthalpies on average without the coupling, and 0.03 below with it.", "The hull is built from a list of measured and predicted phases of these elements, in the same method. Most of those were relaxed by a learned potential and then loosely by DFT, which in a few left the potential's cell as it was.", "In our tests the cohesive energies of 22 transition metals missed by 0.4 eV per atom on average, and a compound carries its elements' errors in proportion.", "Without spin–orbit coupling, which lowers free atoms of Tl, Pb, Bi and Po, the cohesive energy is too high.", "A label such as Bi1 counts that element's sites, in the structure's order.", "The formation energy is relative to rhombohedral Bi, bcc V and trigonal Se.", "Our list of phases has no other structure of this formula, so none was compared.", "Its two gaps alone don't show whether spin–orbit coupling has inverted the bands.", "Without spin–orbit coupling, the gap in r²SCAN+rVV10 of a compound of Pb, Bi or Po can be far wider than the real one, as it is in PbTe and Bi₂Te₃.", "With spin–orbit coupling a gap in r²SCAN+rVV10 is usually too narrow, unless the bands are inverted, so it needn't be nearer the real one than the gap without.", "r²SCAN+rVV10 can choose the wrong magnetic order, or give one to a crystal that really has none."], "caution": "Some of these results are doubtful; see the notes after them.", "structure": {"cell": {"a": 13.018, "b": 4.021, "c": 15.328, "beta": 114.78}, "sites": [["Bi", "4i", 0.152, 0, 0.371], ["Bi", "4i", 0.209, 0, 0.8574], ["V", "2a", 0, 0, 0], ["V", "2d", 0, 0.5, 0.5], ["Se", "4i", 0.1496, 0, 0.5535], ["Se", "4i", 0.1593, 0, 0.1739], ["Se", "4i", 0.3872, 0, 0.0377], ["Se", "4i", 0.4873, 0, 0.3213]], "relaxed_in": "r²SCAN+rVV10", "before_relaxation": {"source": "a guess, made by putting other elements into another crystal's structure, and relaxing or resizing it with learned potentials", "space_group": "C2/m", "cell": {"a": 12.951, "b": 4.041, "c": 15.762, "beta": 113.28}, "sites": [["Bi", "4i", 0.1503, 0, 0.3726], ["Bi", "4i", 0.2181, 0, 0.8636], ["V", "2a", 0, 0, 0], ["V", "2d", 0, 0.5, 0.5], ["Se", "4i", 0.1477, 0, 0.548], ["Se", "4i", 0.1544, 0, 0.1709], ["Se", "4i", 0.3867, 0, 0.0364], ["Se", "4i", 0.4878, 0, 0.3242]]}}, "values": {"formation_energy_eV_per_atom": -0.591, "energy_above_hull_meV_per_atom": 39, "cohesive_energy_eV_per_atom": 3.57, "band_gap_eV": 0.47, "gap_is_direct": false, "least_direct_gap_eV": 0.5, "density_g_per_cm3": 7.16, "volume_Å3_per_atom": 26.02, "magnetic_order": "ferromagnetic", "kind_of_order_is_decided_in_this_method": false, "net_moment_μB_per_formula_unit": 3.0, "formation_energy_with_spin_orbit_eV_per_atom": -0.525, "band_gap_with_spin_orbit_eV": 0.13, "dimensions_of_bonding": 3, "is_polar": false, "nearest_neighbours_Å": {"V–Se": 2.6, "Bi–Se": 2.77}, "neighbours": {"Bi1": "6 Se at 2.80 to 3.09 Å [BiSe₆ octahedron, uneven bonds, angles 81 to 94°]", "Bi2": "7 Se at 2.77 to 3.49 Å", "V1 and V2": "6 Se at 2.60 to 2.69 Å [VSe₆ octahedron, angles 83 to 97°]", "Se1": "2 V at 2.68 Å and 3 Bi (1 at 2.81 and 2 at 3.09 Å)", "Se2": "1 V at 2.60 Å and 3 Bi (2 at 2.81 and 1 at 3.06 Å)", "Se3": "2 V at 2.69 Å and 3 Bi (1 at 2.77 and 2 at 3.14 Å)", "Se4": "1 V at 2.67 Å and 4 Bi (2 at 2.80 and 2 at 3.49 Å)"}, "shortest_distances_of_other_pairs_Å": {"Bi–V": 3.89}, "lowest_mixture_of_other_formulas": [{"formula": "Bi2Se3", "space_group": "R-3m", "share_of_atoms": 0.635, "formation_energy_eV_per_atom": -0.439, "structure_is_from": "the Materials Project"}, {"formula": "V3Se4", "space_group": "C2/m", "share_of_atoms": 0.333, "formation_energy_eV_per_atom": -1.055, "structure_is_from": "the Materials Project"}, {"formula": "Bi", "share_of_atoms": 0.032}], "energy_above_that_mixture_meV_per_atom": 39}, "notes_on_the_results": {"notes": ["Through its 6 Se, Bi1 shares edges with 5 Bi and 3 V, and corners with 4 Bi (Bi–Se–Bi 116 to 148°) and 3 V. Through its 7 Se, Bi2 shares faces with 2 Bi, edges with 3 Bi and 3 V, and corners with 4 Bi and 4 V. Through its 6 Se, V1 shares edges with 6 Bi and 2 V, and corners with 6 Bi. Through its 6 Se, V2 shares edges with 6 Bi and 2 V, and corners with 8 Bi.", "The magnetic order is undecided, since the lowest states are too close to rank with confidence.", "The gap depends on the order: in r²SCAN+rVV10 and on the same k-points, another state, with opposed spins and no net moment, has a gap that is 0.06 eV wider.", "The band gap runs from the top of the valence bands at the zone-boundary point k = (1, 0, 0) in the majority spin to the bottom of the conduction bands at a point near k = (0.82, 0, −0.81) in the other. At their nearest, the two edges' k-points lie 0.10 Å⁻¹ apart. The least direct gap within one spin lies at a point near k = (0.77, 0, −0.8). Here k is in the reciprocal axes of the conventional cell."], "on_the_method": {"known_error": "On compounds with a large volume per atom in our tests, it missed measured formation enthalpies by 0.06 eV per atom and volumes by 1.7% on average. Its competing phases and elements may have used any of our builds. Put on one zero, their energies agreed within 0.13 meV per atom in nine of ten, but about one magnetic run in fifty ended in another state."}}, "run_times": {"relaxation_and_ground_state": ["The learned potential PET-OMat, first guess at the structure, which DFT may not use (14 atoms): 12 s on 4 vCPUs (AMD EPYC).", "r²SCAN+rVV10 single point, 20 runs (spin-polarised): from 8 s (14 atoms, 80 k-points, light settings) to 53 s (56 atoms, 24 k-points, light settings) on 16 vCPUs (AMD EPYC), summing to 6.7 min.", "r²SCAN+rVV10 single point (14 atoms, 64 k-points, light settings): 19 s on 4 vCPUs (AMD EPYC).", "r²SCAN+rVV10 relaxation (14 atoms, 64 k-points, spin-polarised, 9 steps): 38 s on 16 vCPUs (AMD EPYC).", "r²SCAN+rVV10 single point with band energies, 5 runs (14 atoms, spin-polarised): from 14 s (36 k-points, bands at 16 k-points) to 52 s (120 k-points, bands at 137 k-points) on 16 vCPUs (AMD EPYC), summing to 2.2 min.", "r²SCAN+rVV10+SOC single point with band energies, 2 runs (14 atoms, 36 k-points): 31 s (bands at 16 k-points) and 42 s (with a search for the band edges over many further k-points) on 16 vCPUs (AMD EPYC).", "Together these used 2.9 vCPU-hours."]}}